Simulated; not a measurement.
{"formula": "CaTe", "space_group": "Fm-3m", "property": "relaxed structure and ground state", "method": {"name": "r²SCAN+D4", "program": "dft", "in_general": "The crystal is relaxed with density functional theory in a plane-wave PAW code, using r²SCAN+D4, with spin. That is r²SCAN, a meta-GGA functional, with the D4 correction for dispersion forces. DFT starts from a learned potential's guess (PET-MAD or PET-OMat) where that lies near the starting structure, and from the starting structure too where the guess goes far. A few collinear magnetic orders are tried wherever a moment survives, and the relaxation keeps the starting symmetry unless such an order lowers it. All this is at 0 K, for perfectly ordered crystals, without zero-point energy, spin–orbit coupling or a Hubbard U. D4 adds an attraction between pairs of atoms, whose strength goes by their elements, their numbers of neighbours and their estimated charges, and a term for triples. For many elements the pairs' strength can change abruptly with the number of neighbours, which put steps of up to 40 meV per atom in the energies of their measured crystals as we scaled the cells. Such steps turned up with Be, Na, Mg, K, Ca, Cr, Mn, Fe, Co, Ni, Rb, Sr, Tc, Ru, Pd, In, Sn, Cs, Ba, Eu, Re, Os, Tl and Pb, though seldom with some of them. Smaller ones, of up to about 7 meV per atom, also turned up with some of the other elements, most often Mo and W.", "caveats": ["Spin–orbit coupling, which is left out, may narrow this gap. In our tests on 257 tellurides, pooled over methods from PBE and r²SCAN to hybrids and G₀W₀, it took 0.2 eV off the gap in the median, and up to 0.6."]}, "notes": ["The dispersion term of r²SCAN+D4 can change abruptly with an atom's number of neighbours. As we scaled measured crystals' cells, this put steps of up to 25 meV per atom in the energies of some with Ca. We didn't check this crystal or its elements' references for such a step. One could make its cell and energy wrong."], "structure": {"cell": {"a": 6.354}, "sites": [["Ca", "4a", 0, 0, 0], ["Te", "4b", 0.5, 0.5, 0.5]], "relaxed_in": "r²SCAN+D4", "starting_structure": "a measured one from the Crystallography Open Database", "before_relaxation": {"space_group": "Fm-3m", "cell": {"a": 6.345}, "sites": [["Ca", "4a", 0, 0, 0], ["Te", "4b", 0.5, 0.5, 0.5]]}}, "values": {"volume_Å3_per_atom": 32.07, "density_g_per_cm3": 4.34, "formation_energy_eV_per_atom": -1.938, "band_gap_eV": 1.92, "least_direct_gap_eV": 3.04, "magnetic_order": "none"}, "measured": ["Measured at an unlisted temperature: a = 6.345 Å (Wyckoff, Crystal Structures, volume 1, 1963; COD 9008608). The relaxed volume is 0.4% larger."], "notes_on_the_results": {"notes": ["Relaxed CaTe: space group Fm-3m, 2 atoms in the primitive cell, 32.07 Å³ per atom, 4.34 g/cm³", "Neighbours: Ca has 6 Te at 3.18 Å [CaTe₆ octahedron]. Te has 6 Ca at 3.18 Å.", "Formation energy: −1.938 eV per atom, from fcc Ca (space group Fm-3m) and trigonal Te (space group P3_121).", "Magnetism: no moments survive from a start with parallel spins.", "Band gap (r²SCAN+D4): 1.92 eV, indirect, from Γ to X. The least direct gap is 3.04 eV, at X. Spin–orbit coupling, which is left out, may narrow this gap. In our tests on 257 tellurides, pooled over methods from PBE and r²SCAN to hybrids and G₀W₀, it took 0.2 eV off the gap in the median, and up to 0.6."]}, "run_times": {"this_calculation": ["r²SCAN+D4 single point, 2 runs (2 atoms): 2 s (5×5×5 k-mesh, spin-polarised) and 2 s (9×9×9 k-mesh) on 4 vCPUs (AMD EPYC).", "r²SCAN+D4 relaxation (2 atoms, 5×5×5 k-mesh, 4 steps): 3 s on 4 vCPUs (AMD EPYC).", "r²SCAN+D4 single point with band energies, 4 runs (2 atoms, 5×5×5 k-mesh): from 1 s (bands at 48 k-points) to 1 s (bands at 4 k-points) on 4 vCPUs (AMD EPYC), summing to 4 s.", "Together these used 44 vCPU-seconds."]}}